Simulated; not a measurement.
{"formula": "Fe3Se4S2", "space_group": "Pm", "property": "band gap under pressure", "method": {"name": "r²SCAN, from cells of slightly less and more volume with the shape and atoms relaxed, at 0 K", "program": "dft", "known_error": "In our tests of r²SCAN on nine mostly stiff crystals without moments, the gap's dE/d ln V was on average 1.0 eV from the measured one and its dE/dP 7 meV per GPa, though a soft crystal's error per GPa can be many times that."}, "caution": "Some of these results are doubtful; see the notes after them.", "values": {"gap_slope_with_pressure_meV_per_GPa": 5.9, "gap_slope_with_log_volume_eV": -0.78, "least_direct_gap_slope_with_log_volume_eV": -1.0, "hydrostatic_bulk_modulus_GPa": 132}, "structure": {"cell": {"a": 7.421, "b": 3.517, "c": 10.815, "beta": 99.01}, "sites": [["Fe", "1a", 0, 0, 0], ["Fe", "1a", 0.3325, 0, 0.6751], ["Fe", "1a", 0.6648, 0, 0.3348], ["Fe", "1b", 0.1686, 0.5, 0.3447], ["Fe", "1b", 0.4979, 0.5, 0.0052], ["Fe", "1b", 0.8373, 0.5, 0.6785], ["Se", "1a", 0.0167, 0, 0.6244], ["Se", "1a", 0.3153, 0, 0.0566], ["Se", "1a", 0.3484, 0, 0.2878], ["Se", "1a", 0.6506, 0, 0.7273], ["Se", "1a", 0.6817, 0, 0.9533], ["Se", "1a", 0.9833, 0, 0.3942], ["Se", "1b", 0.6524, 0.5, 0.4794], ["Se", "1b", 0.9857, 0.5, 0.1448], ["S", "1b", 0.0124, 0.5, 0.8663], ["S", "1b", 0.3218, 0.5, 0.8124], ["S", "1b", 0.3414, 0.5, 0.5367], ["S", "1b", 0.6737, 0.5, 0.1984]], "relaxed_in": "r²SCAN", "starting_structure": "a calculated one from the Materials Project"}, "ground_state": {"method": "r²SCAN", "program": "dft", "energy_above_hull_meV_per_atom": 47, "band_gap_eV": 0.82, "magnetic_order": "none"}, "notes_on_the_results": {"notes": ["With 2% less and more volume (steps of 0.02 in ln V), and the shape and atoms relaxed, the pressure changes by +2.77 and −2.52 GPa, which is a bulk modulus of 132 GPa. Each 1% of volume changes a by 0.33%, b by 0.34% and c by 0.33%, and the angles too.", "The r²SCAN gap changes by +16 meV when squeezed and by −15 meV when stretched, so dE/d ln V is −0.78 eV and dE/dP is 5.9 meV per GPa.", "The least direct gap changes by +19 meV when squeezed and by −21 meV when stretched, so its dE/d ln V is −1.00 eV and its dE/dP is 7.5 meV per GPa.", "A slope of under 1 eV in the volume is within the method's error, so even its sign is unsure.", "The remaining notes are on the crystal's structure and ground state.", "At its size, the gap in r²SCAN is typically 20 to 40% too narrow, by our tests, and can be under half the real one."]}, "run_times": {"this_property": ["r²SCAN relaxation in a fixed cell, 7 runs (18 atoms, 140 k-points): from 34 s (3 steps) to 50 s (4 steps) on 16 vCPUs (AMD EPYC), summing to 5.2 min.", "r²SCAN single point with band energies, 3 runs (18 atoms): from 19 s (84 k-points, bands at 49 k-points) to 20 s (96 k-points, bands at 63 k-points) on 16 vCPUs (AMD EPYC), summing to 59 s.", "Together these used 99 vCPU-minutes."]}}